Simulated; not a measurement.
{"formula": "MgZn7Se8", "space_group": "F-43m", "property": "a dopant's or impurity's charge states, levels and formation energy", "of": {"defect": "Nb on Zn's site", "site": ["Zn", "4b", 0.5, 0.5, 0.5]}, "series": ["Guests on Zn's site in MgZn7Se8 (F-43m)", "Nb on Zn's site in different crystals"], "results": {"r²SCAN": {"method": {"name": "r²SCAN supercell at one k-point, searched from several starting structures in PBEsol, corrected for its size, and set against HSE06's band edges, with the energies of the states that are stable or nearly so from a larger supercell of 128 atoms", "program": "VASP 6.6.1 for the supercells and the alignment of the band edges, and our DFT code for the host's permittivities, gap in HSE06 and competing phases, with our own scripts for the search, the relaxations and the size correction", "known_error": "As it's run here, against 33 measured levels of 4d and 5d metals on a site (21 in Si or Ge), this method was 0.18 eV off on average, or 14% of the gap (35% at worst), and mostly too high, where guessing mid-gap is 26% off. Any that it didn't find in the gap (5) count as at its edge. That passed our mark. The tests of the method as it's run here weren't blind: the calculation, and our rules for which values count, were refined after results on those cases had been seen, though nothing was fitted to them. Formation energies were checked only for 8 interstitial 3d metals in Si, and were 0.43 eV (16%) from measured ones on average, and mostly too low.", "formation_energies": "They are VASP's, all raised by 0.03 eV, which is our DFT code's difference from it on single points at a charge of +1, each with its own elements. That is because VASP's PAW files here are lighter."}, "values": {"host_band_gap_in_HSE06_eV": 2.5, "stable_charges": [3, 2, 1, 0], "transition_levels": [{"charges": "+3/+2", "above_valence_band_eV": 0.21, "below_conduction_band_eV": 2.28}, {"charges": "+2/+1", "above_valence_band_eV": 0.55, "below_conduction_band_eV": 1.94}, {"charges": "+1/0", "above_valence_band_eV": 2.31, "below_conduction_band_eV": 0.18}], "formation_energy_with_fermi_level_at_valence_band_top_eV": {"+3": -0.42, "+2": -0.21, "+1": 0.34, "0": 2.66, "-1": 5.82}, "formation_energy_with_fermi_level_in_mid_gap_eV": 1.59, "growth_for_these_energies": {"favours_the_defect": "most", "chemical_potentials_from_elements_at_0_K_eV": {"Nb": -0.35, "Zn": -0.17}, "in_equilibrium_with": ["the phases into which the crystal would decompose, in its place", "solid NbZn₂ from the Materials Project", "solid ZnSe from the Materials Project", "solid Nb₃Se₄ from the Materials Project"]}, "unpaired_electrons": {"+3": 0, "+2": 1, "+1": 2, "0": 3}}, "bader_charges": {"method": "Bader's partition of r²SCAN's density in our DFT code, on VASP's structures and spins, in units of e. They are usually much smaller than formal charges.", "by_the_cell's_charge": {"+3": {"guest": 1.78, "atom_that_it_replaces": 0.84, "nearest_neighbours": [{"element": "Se", "count": 4, "mean_charge": -0.79, "in_the_perfect_crystal": -0.84}]}, "+2": {"guest": 1.65, "atom_that_it_replaces": 0.84, "nearest_neighbours": [{"element": "Se", "count": 4, "mean_charge": -0.84, "in_the_perfect_crystal": -0.84}]}, "+1": {"guest": 1.46, "atom_that_it_replaces": 0.84, "nearest_neighbours": [{"element": "Se", "count": 4, "mean_charge": -0.89, "in_the_perfect_crystal": -0.84}]}, "0": {"guest": 1.23, "atom_that_it_replaces": 0.84, "nearest_neighbours": [{"element": "Se", "count": 4, "mean_charge": -0.92, "in_the_perfect_crystal": -0.84}]}}}, "second_code": {"method": "Our DFT code repeated the stable states in r²SCAN as single points on VASP's structures and spins, with its own PAW files and its own energies of the elements. It then searched each for a lower electronic state, with the spin free and the atoms held. The structures, the band edges, any change in a larger supercell and any hydrogen-like estimate are taken from the first calculation, so those aren't checked.", "levels_above_valence_band": {"(+3/+2)": {"VASP_eV": 0.21, "dft_eV": 0.2, "difference_as_percent_of_the_gap": -0.6}, "(+2/+1)": {"VASP_eV": 0.55, "dft_eV": 0.56, "difference_as_percent_of_the_gap": 0.4}, "(+1/0)": {"VASP_eV": 2.31, "dft_eV": 2.32, "difference_as_percent_of_the_gap": 0.1}}, "formation_energy_from_the_elements_in_mid_gap": {"VASP_eV": 1.38, "dft_eV": 1.41, "difference_as_percent": 2.3}, "search_by_charge": {"+3": "It found no state more than 0.05 eV lower.", "+2": "It found no state more than 0.05 eV lower.", "+1": "It found no state more than 0.05 eV lower.", "0": "It found no state more than 0.05 eV lower."}}, "g0w0": {"method": "Our DFT code ran G₀W₀ from r²SCAN, without spin–orbit coupling, on the host's own cell, with a k-mesh of 2×2×2, and on the defect's closed shells, with the supercell's 64 sites and one k-point. A closed shell's quasiparticle gives the level with the atoms held, and our own code corrects that for the cell's size, taking its charge as a point. VASP's energy of the relaxation that follows is added where an electron leaves, and subtracted where one arrives. A level that takes several electrons at once is the mean of its steps. These levels weren't converged in the cell's size or checked against measurements, and a d or f level can depend strongly on the functional from which G₀W₀ starts.", "host's_gap_eV": 2.88, "levels": {"(+3/+2)": {"r²SCAN's_level_as_percent_of_HSE06's_gap": 9, "G₀W₀'s_level_above_its_valence_band_eV": 0.47, "as_percent_of_its_gap": 16, "steps": [{"from_charge": 3, "to_charge": 2, "G₀W₀'s_level_with_the_atoms_held_eV": 0.83, "r²SCAN's_relaxation_energy_eV": 0.26, "change_in_a_larger_supercell_eV": -0.1}]}}}}, "HSE06": {"method": {"name": "HSE06 supercell at one k-point, with the atoms relaxed from where r²SCAN left them after a search in PBEsol, and corrected for its size, with r²SCAN's changes of energy in a larger supercell of 128 atoms", "program": "Our DFT code, after the semilocal runs in VASP 6.6.1, with our own scripts for the search, the relaxations and the size correction", "known_error": "As it's run here, against 33 measured levels of 4d and 5d metals on a site (21 in Si or Ge), this method was 0.12 eV off on average, or 10% of the gap (32% at worst), and mostly too high, where guessing mid-gap is 26% off. Any that it didn't find in the gap (6) count as at its edge. That passed our mark. The tests of the method as it's run here weren't blind: the calculation, and our rules for which values count, were refined after results on those cases had been seen, though nothing was fitted to them."}, "values": {"host_band_gap_eV": 2.5, "stable_charges": [3, 2, 1, 0], "transition_levels": [{"charges": "+3/+2", "above_valence_band_eV": 0.02, "below_conduction_band_eV": 2.48}, {"charges": "+2/+1", "above_valence_band_eV": 0.46, "below_conduction_band_eV": 2.03}, {"charges": "+1/0", "above_valence_band_eV": 2.3, "below_conduction_band_eV": 0.2}]}}, "DD-RSH-CAM": {"method": {"name": "DD-RSH-CAM supercell at one k-point, with the atoms relaxed from where r²SCAN left them after a search in PBEsol, and corrected for its size, with r²SCAN's changes of energy in a larger supercell of 128 atoms", "program": "Our DFT code, after the semilocal runs in VASP 6.6.1, with our own scripts for the search, the relaxations and the size correction", "known_error": "As it's run here, against 31 measured levels of 4d and 5d metals on a site (21 in Si or Ge), this method was 0.17 eV off on average, or 13% of the gap (32% at worst), and mostly too high, where guessing mid-gap is 25% off. Any that it didn't find in the gap (6) count as at its edge. That passed our mark. It gave no value for 2 more. The tests of the method as it's run here weren't blind: the calculation, and our rules for which values count, were refined after results on those cases had been seen, though nothing was fitted to them."}, "values": {"host_band_gap_eV": 3.2, "stable_charges": [3, 2, 1, 0], "transition_levels": [{"charges": "+3/+2", "above_valence_band_eV": 0.19, "below_conduction_band_eV": 3.01}, {"charges": "+2/+1", "above_valence_band_eV": 0.65, "below_conduction_band_eV": 2.55}, {"charges": "+1/0", "above_valence_band_eV": 2.63, "below_conduction_band_eV": 0.57}]}}}, "formation_energy_from_the_elements_in_mid_gap": {"about": "The guest comes from its element at 0 K, and any atom that it replaces returns to its own, so no compound limits their chemical potentials. The Fermi level is in the middle of HSE06's gap, and each method has its own lowest charge there. The elements have r²SCAN's structures and magnetic orders in each method, but for weak moments and moves worth under 0.05 eV, and any change that r²SCAN found in a larger supercell is added in each. Unless it's noted otherwise, the r²SCAN and rev-vdW-DF2 values are VASP's, shifted by our DFT code's difference from it on single points in r²SCAN. The HSE06 value comes from the same code and supercells as its levels, with no dispersion forces. The rev-vdW-DF2 value comes from single points in VASP on r²SCAN's structures and spins, at each charge within 0.5 eV of the lowest in r²SCAN. HSE06's and rev-vdW-DF2's formation energies haven't been checked against measurements. HSE06's value rests on elemental Nb, and a hybrid is poorly suited to a metal with partly filled d bands.", "r²SCAN": {"program": "VASP, shifted towards our DFT code", "charge": 1, "energy_eV": 1.41}, "HSE06": {"program": "our DFT code", "charge": 1, "energy_eV": 1.42, "by_charge_with_fermi_level_at_valence_band_top_eV": {"+3": -0.31, "+2": -0.29, "+1": 0.17, "0": 2.47}}, "rev-vdW-DF2": {"program": "VASP, shifted towards our DFT code", "charge": 1, "energy_eV": 1.94}, "agreement": {"on_the_sign": "they agree", "spread_eV": 0.53, "spread_as_percent_of_the_mean_size": 33}}, "explaining_quantities": {"about": "These are for the first supercell, and the charges that came out stable, except those whose energy is only an estimate. Each functional relaxes from the last one's structure, and stops once it's predicted to gain under 8 meV more (16 in r²SCAN, after its first step), so distances may be a few hundredths of an Å off its own minimum, or still the last one's. One k-point can split bonds that should be equal, by as much as 6% for a soft centre in a narrow gap, and so a splitting of that size doesn't show a real distortion. A guest's move off its site may be false too. Orbitals are Kohn–Sham ones at the supercell's one k-point, which misses the band edges, and count from that functional's own valence-band top with no correction for the cell's charge, so they aren't transition levels. The nearest atoms needn't all be bonded.", "host_band_edges_on_r²SCAN's_structure_with_the_mean_potentials_aligned": {"r²SCAN": {"valence_band_top_eV": 0.0, "conduction_band_bottom_eV": 1.95}, "HSE06": {"valence_band_top_eV": -0.34, "conduction_band_bottom_eV": 2.16}}, "host_static_permittivity_in_r²SCAN_principal_values": [9.2, 9.2, 9.2], "r²SCAN": {"moments_and_shares": "within VASP's atomic spheres", "nearest_atoms_of_the_replaced_atom_Å": {"Se": [2.47, 2.47, 2.47, 2.47]}, "by_charge": {"+3": {"nearest_atoms_Å": {"Se": [2.42, 2.45, 2.45, 2.46]}, "guest_off_its_site_Å": 0.04, "largest_move_of_a_host_atom_Å": 0.2, "the_cell's_moment_μB": 0, "highest_filled_orbital": {"eV": -0.31, "percent_on_the_guest": 2}, "lowest_empty_orbital": {"eV": 0.91, "percent_on_the_guest": 69}}, "+2": {"nearest_atoms_Å": {"Se": [2.5, 2.5, 2.51, 2.51]}, "guest_off_its_site_Å": 0.04, "largest_move_of_a_host_atom_Å": 0.14, "the_cell's_moment_μB": 1, "moment_on_the_guest_μB": 0.78, "highest_filled_orbital": {"eV": 0.37, "percent_on_the_guest": 65}, "lowest_empty_orbital": {"eV": 0.82, "percent_on_the_guest": 71}}, "+1": {"nearest_atoms_Å": {"Se": [2.57, 2.57, 2.57, 2.58]}, "guest_off_its_site_Å": 0.03, "largest_move_of_a_host_atom_Å": 0.11, "the_cell's_moment_μB": 2, "moment_on_the_guest_μB": 1.45, "highest_filled_orbital": {"eV": 0.59, "percent_on_the_guest": 71}, "lowest_empty_orbital": {"eV": 2.18, "percent_on_the_guest": 66}}, "0": {"nearest_atoms_Å": {"Se": [2.59, 2.6, 2.6, 2.6]}, "guest_off_its_site_Å": 0.19, "largest_move_of_a_host_atom_Å": 0.31, "the_cell's_moment_μB": 3, "moment_on_the_guest_μB": 1.9, "highest_filled_orbital": {"eV": 1.94, "percent_on_the_guest": 67}, "lowest_empty_orbital": {"eV": 2.78, "percent_on_the_guest": 68}}}}, "HSE06": {"moments_and_shares": "Hirshfeld's and Voronoi's, in our DFT code", "nearest_atoms_of_the_replaced_atom_Å": {"Se": [2.47, 2.47, 2.47, 2.47]}, "by_charge": {"+3": {"nearest_atoms_Å": {"Se": [2.41, 2.43, 2.43, 2.43]}, "guest_off_its_site_Å": 0.04, "largest_move_of_a_host_atom_Å": 0.2, "the_cell's_moment_μB": 0, "highest_filled_orbital": {"eV": -0.34, "percent_on_the_guest": 1}, "lowest_empty_orbital": {"eV": 1.45, "percent_on_the_guest": 56}}, "+2": {"nearest_atoms_Å": {"Se": [2.49, 2.49, 2.49, 2.49]}, "guest_off_its_site_Å": 0.04, "largest_move_of_a_host_atom_Å": 0.13, "the_cell's_moment_μB": 1, "moment_on_the_guest_μB": 0.84, "highest_filled_orbital": {"eV": 0.19, "percent_on_the_guest": 47}, "lowest_empty_orbital": {"eV": 1.49, "percent_on_the_guest": 60}}, "+1": {"nearest_atoms_Å": {"Se": [2.55, 2.55, 2.55, 2.56]}, "guest_off_its_site_Å": 0.03, "largest_move_of_a_host_atom_Å": 0.09, "the_cell's_moment_μB": 2, "moment_on_the_guest_μB": 1.64, "highest_filled_orbital": {"eV": 0.43, "percent_on_the_guest": 56}, "lowest_empty_orbital": {"eV": 2.81, "percent_on_the_guest": 49}}, "0": {"nearest_atoms_Å": {"Se": [2.58, 2.6, 2.6, 2.6]}, "guest_off_its_site_Å": 0.22, "largest_move_of_a_host_atom_Å": 0.33, "the_cell's_moment_μB": 3, "moment_on_the_guest_μB": 2.28, "highest_filled_orbital": {"eV": 1.96, "percent_on_the_guest": 55}, "lowest_empty_orbital": {"eV": 3.37, "percent_on_the_guest": 3}}}}, "DD-RSH-CAM": {"moments_and_shares": "Hirshfeld's and Voronoi's, in our DFT code", "nearest_atoms_of_the_replaced_atom_Å": {"Se": [2.47, 2.47, 2.47, 2.47]}, "by_charge": {"+3": {"nearest_atoms_Å": {"Se": [2.4, 2.42, 2.42, 2.42]}, "guest_off_its_site_Å": 0.04, "largest_move_of_a_host_atom_Å": 0.19, "the_cell's_moment_μB": 0, "highest_filled_orbital": {"eV": -0.35, "percent_on_the_guest": 1}, "lowest_empty_orbital": {"eV": 1.95, "percent_on_the_guest": 56}}, "+2": {"nearest_atoms_Å": {"Se": [2.48, 2.48, 2.48, 2.48]}, "guest_off_its_site_Å": 0.04, "largest_move_of_a_host_atom_Å": 0.13, "the_cell's_moment_μB": 1, "moment_on_the_guest_μB": 0.86, "highest_filled_orbital": {"eV": 0.08, "percent_on_the_guest": 42}, "lowest_empty_orbital": {"eV": 2.01, "percent_on_the_guest": 60}}, "+1": {"nearest_atoms_Å": {"Se": [2.54, 2.54, 2.54, 2.55]}, "guest_off_its_site_Å": 0.03, "largest_move_of_a_host_atom_Å": 0.08, "the_cell's_moment_μB": 2, "moment_on_the_guest_μB": 1.66, "highest_filled_orbital": {"eV": 0.3, "percent_on_the_guest": 51}, "lowest_empty_orbital": {"eV": 3.41, "percent_on_the_guest": 49}}, "0": {"nearest_atoms_Å": {"Se": [2.57, 2.59, 2.59, 2.6]}, "guest_off_its_site_Å": 0.22, "largest_move_of_a_host_atom_Å": 0.33, "the_cell's_moment_μB": 3, "moment_on_the_guest_μB": 2.31, "highest_filled_orbital": {"eV": 2.01, "percent_on_the_guest": 55}, "lowest_empty_orbital": {"eV": 4.05, "percent_on_the_guest": 4}}}}}, "structure": {"host": {"relaxed_in": "r²SCAN", "relaxed_by": "our DFT code", "cell": {"a": 11.404}, "sites": [["Mg", "4a", 0, 0, 0], ["Zn", "4b", 0.5, 0.5, 0.5], ["Zn", "24g", 0.0001, 0.25, 0.25], ["Se", "16e", 0.128, 0.128, 0.128], ["Se", "16e", 0.6251, 0.6251, 0.6251]], "starting_structure": "an ordered model of a disordered alloy, made by putting other elements into a structure from the Materials Project or the Crystallography Open Database and relaxing it with the learned potential PET-OMat"}, "defect_in_r²SCAN": {"supercell_vectors_Å": [[0.0, 11.404, 0.0], [-11.404, 0.0, 0.0], [0.0, 0.0, 11.404]], "the_16_nearest_atoms_from_the_guest_by_charge_Å": {"+3": [["Se", -1.4, -1.39, 1.39], ["Se", 1.39, -1.45, -1.4], ["Se", 1.4, 1.4, 1.45], ["Se", -1.45, 1.4, -1.4], ["Zn", 2.93, 2.93, -0.08], ["Zn", 2.93, 0.08, -2.94], ["Zn", 0.07, 2.93, -2.94], ["Zn", 2.93, -0.13, 2.98], ["Zn", -0.13, 2.94, 2.98], ["Zn", 2.94, -2.98, 0.13], ["Zn", -0.13, -2.98, -2.94], ["Zn", -2.98, -0.13, -2.94], ["Zn", -2.98, 2.94, 0.13], ["Zn", -2.99, 0.09, 2.98], ["Zn", 0.09, -2.99, 2.99], ["Zn", -2.99, -2.99, -0.09]], "+2": [["Se", -1.43, -1.44, 1.46], ["Se", 1.42, -1.47, -1.45], ["Se", 1.41, 1.41, 1.51], ["Se", -1.47, 1.42, -1.46], ["Zn", 2.89, 2.89, -0.04], ["Zn", 2.89, 0.03, -2.91], ["Zn", 0.02, 2.89, -2.91], ["Zn", -0.1, 2.89, 2.94], ["Zn", -0.09, -2.94, -2.9], ["Zn", 2.89, -0.1, 2.95], ["Zn", -2.95, 2.9, 0.08], ["Zn", -2.95, -0.09, -2.91], ["Zn", 2.9, -2.96, 0.09], ["Zn", 0.03, -2.94, 2.93], ["Zn", -2.94, 0.03, 2.93], ["Zn", -2.96, -2.96, -0.05]], "+1": [["Se", 1.48, 1.47, 1.51], ["Se", -1.51, 1.47, -1.47], ["Se", 1.47, -1.51, -1.47], ["Se", -1.49, -1.49, 1.49], ["Zn", 0.01, 2.89, -2.89], ["Zn", 2.89, 0.01, -2.89], ["Zn", 2.89, 2.89, -0.01], ["Zn", -0.05, 2.89, 2.92], ["Zn", 2.89, -0.05, 2.92], ["Zn", -2.92, 2.89, 0.05], ["Zn", 2.89, -2.92, 0.05], ["Zn", -2.92, -0.05, -2.89], ["Zn", -0.05, -2.92, -2.89], ["Zn", -2.92, 0.01, 2.91], ["Zn", 0.01, -2.92, 2.92], ["Zn", -2.92, -2.92, -0.01]], "0": [["Se", -1.5, -1.5, 1.49], ["Se", -1.31, 1.58, -1.59], ["Se", 1.58, -1.32, -1.59], ["Se", 1.59, 1.59, 1.32], ["Zn", 0.12, -2.81, 2.8], ["Zn", -2.81, 0.12, 2.8], ["Zn", -2.81, -2.81, -0.13], ["Zn", -2.76, 2.97, -0.14], ["Zn", 0.12, 2.97, 2.75], ["Zn", 2.97, 0.11, 2.76], ["Zn", 2.97, -2.76, -0.13], ["Zn", 0.12, -2.76, -2.97], ["Zn", -2.76, 0.12, -2.98], ["Zn", 2.99, 2.99, -0.13], ["Zn", 0.12, 2.98, -3.0], ["Zn", 2.99, 0.12, -3.0]]}}}, "notes": {"on all the methods": ["Charges from +3 to −1 were calculated, in a supercell of 64 atoms whose images lie 11.4 Å apart. There, at one mean-value k-point, away from Γ, VASP relaxed 66 defect structures with PBEsol, and then, with r²SCAN, the best at each charge that the defect held. A relaxation stops, often at its first step in the second functional, once it is predicted to gain under 4 meV more in the first or 8 meV in the second (16 after its first step), and that gain is counted. One that runs out of steps may have up to 50 meV left. The size correction (after Kumagai and Oba) uses a static permittivity of 9.2. Of the structures in PBEsol, 16 began from random distortions on the reported site, at charges of +3, +2, +1 and 0. Where PBEsol left other forms near the best there, the lowest few were relaxed in r²SCAN too. That stage found no clearly lower state that is counted. Afterwards the best structure on the reported site was relaxed again in r²SCAN with another net moment: 3 μB at 0, 5 μB at 0, 2 μB at −1 and 4 μB at −1. Such starting structures were picked by the spins that a hybrid or a second code had found in a first pass, by close d orbitals, or by the next charge's new spin. That gave a lower state, in the first supercell by 0.40 eV at 0 (from 1 to 3 μB) and 0.58 eV at −1 (from 0 to 4 μB). With 5 μB at 0 and 2 μB at −1 it came to no usable end. Each of two sites of Zn had its own search through the charges. The numbers here are for the site Zn1, on which the defect costs least in PBEsol at a charge of +3.", "The levels on the other site are only for information, and are from r²SCAN's energies in the first supercell, counted from HSE06's valence-band top. On Zn2 it costs 0.08 eV more in mid-gap, and has (+3/+2) at 0.23 eV; (+2/+1) at 0.66 eV; (+1/0) at 2.23 eV.", "Only the nearest neighbours are listed, so longer bonds may be left out.", "An element's sites are numbered in the order in which the structure lists them.", "Every value leaves out spin–orbit coupling, which in r²SCAN narrows the host's gap by 0.12 eV (6%).", "The host was relaxed with its symmetry kept. On a coarser k-mesh that both codes took, VASP's gap with the supercell's PAW files differs from our DFT code's in HSE06 by −0.019 eV (−0.7%), and in DD-RSH-CAM by −0.023 eV (−0.7%).", "DD-RSH-CAM's share of exact exchange comes from the electronic permittivity in r²SCAN, and wasn't made self-consistent. Fitted to the screening in the random-phase approximation on r²SCAN's bands, its inverse range is 1.22 Å⁻¹.", "The search can still miss a lower structure. In 91 settled defects of a random sample, twelve further random starting structures at each charge that they held lowered the least energy at some Fermi level by over 0.1 eV in 11, in r²SCAN's first supercell. The median of those falls was 0.4 eV (17% of the gap), and the largest 1.9 eV. Counting unstable charges too, 27 of 424 states fell by over 0.1 eV. This record's values include no such further random structures.", "To scale any error here, 0.1 eV is 4% of this crystal's gap in HSE06. The tests and other runs of ours that the methods' notes cite mostly used earlier builds of the programs."], "on r²SCAN": ["Aligned by the mean electrostatic potential, HSE06's valence-band top lies 0.34 eV below r²SCAN's, and its conduction-band bottom 0.20 eV above r²SCAN's, whose gap is 1.95 eV with the supercell's settings. Unless it is said below, a deep level stays put while those edges move, so its depth changes by that edge's shift.", "With r²SCAN, VASP also relaxed the states that are stable or nearly so in a larger supercell, of 128 atoms whose images lie 16.1 Å apart, and corrected them likewise. That changed their energies by +0.18 eV at +3, +0.09 eV at +2, +0.03 eV at +1 and +0.09 eV at 0. The results include those changes, while the structures and the relaxation that follows a capture are the first cell's. Any other charge takes the change of the nearest one that was repeated. Counting from the valence-band top, the first cell alone gave (+3/+2) at 0.31 eV; (+2/+1) at 0.61 eV; (+1/0) at 2.26 eV.", "At a charge of +3, it has 4 Se at 2.42 to 2.46 Å, where Zn had 4 Se at 2.47 Å. At a charge of +2, with one unpaired electron and 86% of the atoms' spin on one Nb, it has 4 Se at 2.51 Å, where Zn had 4 Se at 2.47 Å. At a charge of +1, with two unpaired electrons and 89% of the atoms' spin on one Nb, it has 4 Se at 2.58 Å, where Zn had 4 Se at 2.47 Å. At a charge of 0, with three unpaired electrons and 87% of the atoms' spin on one Nb, it has 4 Se at 2.60 Å, where Zn had 4 Se at 2.47 Å.", "These energies put the crystal 8 meV per atom above its competing phases of other formulas, which is within the functional's error, so it is taken as level with them, which narrows the chemical potentials' range or fixes them.", "Of that relaxation, 0.08 eV is the correction for the cell's size, mostly for the ions' polarisation beyond it. The motion and its forces are only those within the cell. By the forces that set off that motion, the phonons' mean energy is 24 meV, and so the Huang–Rhys factor is 11. That makes the band 0.18 eV wide at half its height in the cold, and 0.28 eV at 300 K. The two states' parabolas cross 2.8 eV up, which is the classical barrier to capture without light. Any error in HSE06's gap passes into these energies. Stiff modes rule the phonons' mean energy, so the Huang–Rhys factor is a lower bound. This isn't the light of a transition within Nb's own d or f shells, which wasn't calculated. In our tests of an earlier version of this method in GaN, emission peaks were 0.15 to 0.9 eV too low, or 4 to 26% of its gap.", "Where Nb has a partly filled d or f shell, its levels are less sure, since r²SCAN misplaces such a shell. That near the valence-band top, and at so high a charge, (+3/+2) may not lie in the gap at all, given the error of the correction for the cell's size.", "With the Fermi level less than 0.14 eV above the valence-band top its energy is below zero, so it would form until it had pushed the Fermi level back.", "The size correction reaches 1.8 eV in the first supercell, so the energy at a charge of +3 is less sure. The level (+3/+2) lies inside r²SCAN's own valence band, and would leave the gap if it moved with that edge to HSE06's. HSE06 often makes so wide a gap too narrow, by a few tenths of an eV or, in the widest, by over 2 eV, so levels may lie further from one edge or both than is given, and one just inside the true gap may be missed. The edges' error also passes into the formation energies of charged states, and of those with a shallow or localised carrier.", "The chemical potentials rest on energies at 0 K in r²SCAN, by our DFT code, of the elements, the host and any competing phases, each relaxed within its symmetry and searched for lower magnetic states in small cells. Those phases were picked from lists of known and predicted crystals by earlier calculations and learned potentials' estimates, so one may have been missed. Unmeasured cells that seem to be only the host with a little of the guest weren't counted."], "on HSE06": ["Our DFT code then relaxed the perfect cell and seven of the defect's structures in HSE06, on the same lattice. The perfect cell's atoms hardly moved. The valence-band top and the gap of 2.50 eV are HSE06's by our DFT code for the crystal's own cell, whose atoms were relaxed likewise, but on a k-mesh and with its symmetry kept. That hardly changed the gap.", "At each structure's end our DFT code searched for a lower electronic state, with the net spin free. The atoms were held in that search, so it can miss a state that is lower only once they have moved. For the states that count it found none more than 0.03 eV lower.", "With r²SCAN, VASP also relaxed the states that are stable or nearly so in a larger supercell, of 128 atoms whose images lie 16.1 Å apart, and corrected them likewise. That changed their energies by +0.18 eV at +3, +0.09 eV at +2, +0.03 eV at +1 and +0.09 eV at 0. HSE06 wasn't run in that cell, and its energies at those charges are given the same changes. Any other charge takes the change of the nearest one that was repeated.", "No negative state was found to be stable in the gap.", "Counting from the valence-band top, the study from r²SCAN's energies, in the same gap, has (+3/+2) at 0.21 eV; (+2/+1) at 0.55 eV; (+1/0) at 2.31 eV.", "At a charge of +3, it has 4 Se at 2.41 to 2.43 Å, where Zn had 4 Se at 2.47 Å. At a charge of +2, with one unpaired electron and 83% of the atoms' spin on one Nb, it has 4 Se at 2.49 Å, where Zn had 4 Se at 2.47 Å. At a charge of 0, with three unpaired electrons and 76% of the atoms' spin on one Nb, it has 4 Se at 2.60 Å, where Zn had 4 Se at 2.47 Å.", "The defect's own relaxation in HSE06 gained 0.03 eV at +3, 0.03 eV at +2, 0.03 eV at +1, 0.02 eV at 0 and 0.02 eV at −1.", "Of that relaxation, 0.07 eV is the correction for the cell's size, mostly for the ions' polarisation beyond it. The motion and its forces are only those within the cell. By the forces that set off that motion, the phonons' mean energy is 24 meV, and so the Huang–Rhys factor is 12. That makes the band 0.20 eV wide at half its height in the cold, and 0.30 eV at 300 K. The two states' parabolas cross 2.5 eV up, which is the classical barrier to capture without light. Any error in HSE06's gap passes into these energies. Stiff modes rule the phonons' mean energy, so the Huang–Rhys factor is a lower bound. This isn't the light of a transition within Nb's own d or f shells, which wasn't calculated. This hybrid's light, as it's calculated here, wasn't checked against measurement.", "Where Nb has a partly filled d or f shell, its levels are less sure, since its starting structures and spins come from semilocal functionals, and a hybrid too can misplace such a shell. That near the valence-band top, and at so high a charge, (+3/+2) may not lie in the gap at all, given the error of the correction for the cell's size.", "HSE06 often makes so wide a gap too narrow, by a few tenths of an eV or, in the widest, by over 2 eV, so levels may lie further from one edge or both than is given, and one just inside the true gap may be missed."], "on DD-RSH-CAM": ["Our DFT code then relaxed the perfect cell and seven of the defect's structures in DD-RSH-CAM, on the same lattice. The perfect cell's atoms moved by up to 0.01 Å, which gained 0.02 eV, and the defect's structures were given the same moves beforehand. The valence-band top and the gap of 3.20 eV are DD-RSH-CAM's by our DFT code for the crystal's own cell, whose atoms were relaxed likewise, but on a k-mesh and with its symmetry kept. That hardly changed the gap. DD-RSH-CAM's share of exact exchange falls from 100% at short range to 16% at long range, which is the inverse of the crystal's electronic permittivity, and is half way between at 0.4 Å.", "At each structure's end our DFT code searched for a lower electronic state, with the net spin free. The atoms were held in that search, so it can miss a state that is lower only once they have moved. For the states that count it found none more than 0.03 eV lower.", "With r²SCAN, VASP also relaxed the states that are stable or nearly so in a larger supercell, of 128 atoms whose images lie 16.1 Å apart, and corrected them likewise. That changed their energies by +0.18 eV at +3, +0.09 eV at +2, +0.03 eV at +1 and +0.09 eV at 0. DD-RSH-CAM wasn't run in that cell, and its energies at those charges are given the same changes. Any other charge takes the change of the nearest one that was repeated.", "No negative state was found to be stable in the gap (though the crossing (0/−1) lies only 0.48 eV inside the conduction band).", "Counting from the valence-band top, the study from r²SCAN's energies, in HSE06's gap of 2.5 eV, has (+3/+2) at 0.21 eV; (+2/+1) at 0.55 eV; (+1/0) at 2.31 eV.", "At a charge of +3, it has 4 Se at 2.40 to 2.42 Å, where Zn had 4 Se at 2.47 Å. At a charge of +2, with one unpaired electron and 84% of the atoms' spin on one Nb, it has 4 Se at 2.48 Å, where Zn had 4 Se at 2.47 Å. At a charge of 0, with three unpaired electrons and 77% of the atoms' spin on one Nb, it has 4 Se at 2.59 Å, where Zn had 4 Se at 2.47 Å.", "The defect's own relaxation in DD-RSH-CAM gained 0.05 eV at +3, 0.04 eV at +2, 0.04 eV at +1, 0.02 eV at 0 and 0.02 eV at −1.", "Of that relaxation, 0.08 eV is the correction for the cell's size, mostly for the ions' polarisation beyond it. The motion and its forces are only those within the cell. By the forces that set off that motion, the phonons' mean energy is 25 meV, and so the Huang–Rhys factor is 12. That makes the band 0.21 eV wide at half its height in the cold, and 0.31 eV at 300 K. The two states' parabolas cross 4.0 eV up, which is the classical barrier to capture without light. Any error in DD-RSH-CAM's gap passes into these energies. Stiff modes rule the phonons' mean energy, so the Huang–Rhys factor is a lower bound. This isn't the light of a transition within Nb's own d or f shells, which wasn't calculated. This hybrid's light, as it's calculated here, wasn't checked against measurement.", "Where Nb has a partly filled d or f shell, its levels are less sure, since its starting structures and spins come from semilocal functionals, and a hybrid too can misplace such a shell. That near the valence-band top, and at so high a charge, (+3/+2) may not lie in the gap at all, given the error of the correction for the cell's size."]}, "run_times": ["HSE06 single point, with a search for lower states, in our DFT code, 2 runs (64 atoms): 235 to 711 s each on 8 vCPUs (AMD EPYC, Intel Xeon).", "HSE06 relaxation, with a search for lower states, in our DFT code, 8 runs (64 atoms): 91 to 4,080 s each on 8 vCPUs (AMD EPYC, Intel Xeon).", "HSE06 band edges of the host in our DFT code (16 atoms): 20 s on 16 vCPUs (AMD EPYC).", "HSE06 relaxation of the host's own cell in our DFT code (16 atoms): 105 s on 8 vCPUs (Intel Xeon).", "HSE06 band edges of the host in our DFT code (16 atoms): 64 s on 8 vCPUs (AMD EPYC).", "DD-RSH-CAM single point, with a search for lower states, in our DFT code, 2 runs (64 atoms): 280 to 440 s each on 8 vCPUs (AMD EPYC).", "DD-RSH-CAM relaxation, with a search for lower states, in our DFT code, 8 runs (64 atoms): 210 to 7,507 s each on 8 vCPUs (AMD EPYC, Intel Xeon).", "DD-RSH-CAM band edges of the host in our DFT code (16 atoms): 48 s on 16 vCPUs (AMD EPYC).", "DD-RSH-CAM relaxation of the host's own cell in our DFT code (16 atoms): 224 s on 8 vCPUs (Intel Xeon).", "DD-RSH-CAM band edges of the host in our DFT code (16 atoms): 260 s on 8 vCPUs (Intel Xeon).", "HSE06 single point of a reference in our DFT code, 2 runs (1 to 2 atoms): 15 to 20 s each on 8 vCPUs (AMD EPYC).", "r²SCAN single point, with a search for lower states, in our DFT code, 5 runs (64 atoms): 57 to 502 s each on 8 vCPUs (AMD EPYC, Intel Xeon).", "r²SCAN single point of a reference in our DFT code, 2 runs (1 to 2 atoms): 4 to 13 s each on 8 vCPUs (AMD EPYC, Intel Xeon).", "G₀W₀ of the host in our DFT code (16 atoms): 23 s on 16 vCPUs (AMD EPYC).", "G₀W₀ of a doped supercell in our DFT code (64 atoms): 100 s on 16 vCPUs (AMD EPYC)."]}